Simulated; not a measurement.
{"film": "amorphous InGaZnO₄ (cooled at 270 K/ps)", "defect": "one added O", "series": "Added O atoms in amorphous InGaZnO₄ (cooled at 270 K/ps), from site to site", "method": "Plane-wave PAW DFT in our DFT code, at the one k-point (¼, ¼, ¼) and at the film's own fixed lattice. r²SCAN found the structures, with the middle of a smooth cutoff at 330 eV in the searches and then at 540 eV. HSE06, DD-PBE0 and HISS are single points at those structures, at 510 eV. DD-PBE0 has 1/ε∞ = 0.279 of exact exchange, by the film's calculated ε∞, and HISS is a double range-separated hybrid. An even number of electrons was relaxed without spin, and then tested for a lower magnetic state in r²SCAN, but in the hybrids only at a peroxide's saddles with a narrow gap. \"HSE06, relaxed\" is no single point, but has each structure converged again in HSE06. At each charge DFT relaxed starting structures about the site. Where a first round of those gave a form of the wanted sort, with an even number of electrons, a learned potential proposed more. The lowest form of that sort was taken, which needn't be the lowest in the cell. Where hops were searched, it then settled, step by step, into any lower minimum that it reaches with its charge kept, either over less than 0.2 eV or, if that minimum is no hop away, by a way no higher than its lowest hop. The film wasn't annealed about it. At −2 the added O is an oxide ion like the rest, and is taken to be the one that is left over when all O are matched to the perfect film's sites by the least movement. At 0 two O are bonded, as a peroxide. The first starts lay within about 3.5 Å of the chosen O, and were followed wherever they relaxed to. The charge −1, which has one hole within 4.2 Å of the added O, was searched from their forms. A single hole counts as trapped if two atoms have at least 0.45 of its spin in r²SCAN, by Hirshfeld's moments. r²SCAN tends to spread a hole, and to distort the film too little about it. It may find none where a hybrid would, and the hybrids' single points may bind one too weakly. That, or a missed form, would make the correlation energy U too low. So a hole was also relaxed in HSE06 directly, with the metals pushed back from one O near the defect, and the spin set there. It began from r²SCAN's lowest minimum, or from the form with no hole, and r²SCAN's starts may include its result. In \"HSE06, relaxed\", levels and comparisons between sites take the lower of the two forms, unless that hole went over 4.2 Å away. Where it's over 0.1 eV the lower, those comparisons leave out the other methods' values that involve this charge, as a film's means always do. They leave out those values in every method where HSE06's hole didn't stay at the defect, and r²SCAN's lies over 0.2 eV above one that spread or went elsewhere. A formation energy has the Fermi level at the same method's conduction edge, counts O from ½O₂ at rest, and has Kumagai and Oba's correction for a charge's images. A level (q/q′) is the Fermi level at which those charges' lowest forms tie. Unless they say otherwise, levels are counted from the same method's conduction edge in the perfect cell, with its atoms at rest, so a positive one is in the band. The valence edge is that cell's highest filled level, and a level under it means that the holes would rather be in the band. Two charges' forms may lie at different places, and what is calculated from both then includes the energy of that move. The edges are from a 2×2×2 mesh through Γ. Electrons that spread over more than a quarter of the atoms are the band's, and give no value. Atoms' charges and spins, lengths and harmonic wavenumbers are r²SCAN's, the last with all but the defect's own atoms held. A free energy adds the ideal gases, those atoms' modes and an O₂'s spin states, less the chosen O's three modes for each O of the film that those atoms include or replace, and no other change in the film's vibrations or edges. To see whether the glass itself had relaxed, each of r²SCAN's forms was undone and relaxed, which can miss a gain. A form one hop away wasn't, and may include one. It's the end of a hop that was recorded, and others may end lower. In, Ga and Zn count as bonded to O, F or N within 2.65, 2.35 and 2.5 Å, and to Cl within 0.35 more. Two anions are bonded within 2.1 Å, or 2.3 with Cl. A metal's count of O leaves out an added O₂. Its bond to O is broken or made if it passes that length by 0.15 Å on both sides. Coordinates are in Å from the middle of the defect's anions, or from the O that has most of a lone hole, as are a form's distances to the chosen site and to other forms. The film's change leaves out any atom that is added or taken out, with its bonds.", "film's_making": "The film is modelled by 8 cubic, periodic and stoichiometric cells of 168 atoms, with no surface and no hydrogen of their own. A learned potential cooled each from a melt, at 270 K/ps from 1,900 to 700 K, at no pressure. r²SCAN relaxed the cells to zero pressure, though a cube keeps a shear stress of about 1 GPa, and aged them: it put a vacancy (neutral, and +2) or a proton at each O, or a hydride beside each metal atom, relaxed, undid that and relaxed again, and kept any form that was over 0.04 eV lower with no O–O or metal–metal bond. A wider search can still find lower ones. A sputtered or ALD film isn't made so, and its structure may differ.", "known_errors": "At 30 sites of ten such defects in three compositions, r²SCAN's search was repeated with up to twice the starts and other random shakes. Of their 55 forms, 51 kept their energy within 0.05 eV. The other four differed by 0.3 to 0.5 eV (20 to 35% of r²SCAN's mean gap), two each way, so a search can miss a lower form. In cells four times as large, relaxed again in r²SCAN at the lower cutoff and with no new search, 55 formation energies moved by 0.13 eV, and 39 levels by 0.12 (root mean squares; both about 9% of that gap). Those of charged added O, of two holes and of two trapped electrons moved by up to 0.5. At the same structures, 16 r²SCAN levels differed in VASP by 0.04 eV, and 47 formation energies by 0.08 (root mean squares; 3 and 6% of that gap). From each method's conduction edge, 27 two-electron levels of added O, and of N, F or Cl in an O's place, lay on average 0.60 eV higher in r²SCAN than in the RPA with G₀W₀'s edge, and 0.42 higher in HSE06 (20 and 14% of G₀W₀'s gap). DD-PBE0's and HISS's differed from the RPA's by 2 and 4% of it (root mean squares).", "lab_check": "No energy or level of this defect in an amorphous film was compared with a measurement, so those and their trends with composition are unchecked. We found no sound measured energy of a peroxide of In, Ga or Zn. In crystals, the enthalpies of making Li₂O₂, SrO₂ and BaO₂ from their metals' oxides and O₂ were compared with measured ones, at 298 K and with r²SCAN's harmonic modes. HSE06's were too high by 0.29 eV for each added O (a root mean square; 49% of their size), which misses our bar of 0.2 eV, DD-PBE0's by 49%, HISS's by 41% and r²SCAN's by 27%. HSE06's changes between metals were off by 17% of the measured changes, within our bar of 50%. HSE06's gap of amorphous InGaZnO₄ is 21% under measured ones, and DD-PBE0's and HISS's are 8 to 9% over.", "cell": {"atoms": "In24 Ga24 Zn24 O96", "side_Å": 12.87, "film's_density_g/cm³": 5.75}, "site": "cell 4, site 79, an O that was chosen at random, apart from its cell's others", "cell's_gap_eV": {"r²SCAN": 1.23, "HSE06": 2.37, "DD-PBE0": 3.34, "HISS": 3.25, "HSE06, relaxed": 2.43}, "calculated_static_permittivity_in_the_correction": 12.3, "charges": [{"charge": "0", "starting_structures": "45", "it_is": "a peroxide ion", "bonds": ["O–O at 1.484 Å"], "its_anions": [{"atom": "O", "its_metals_(and_how_many_O_each_has)": "Zn at 1.94 Å (4 O), Zn at 1.98 Å (4 O)", "Bader_charge_e": -0.66}, {"atom": "O", "its_metals_(and_how_many_O_each_has)": "Zn at 1.93 Å (4 O), In at 2.15 Å (6 O)", "Bader_charge_e": -0.73}], "from_the_chosen_site_Å": 3.05, "film's_change": {"furthest_move": "O by 0.62 Å", "move_over_0.5_Å": "1 O", "bonds_broken": "1 Zn–O"}, "atoms_within_3.5_Å_xyz": "O -0.71 -0.18 0.12; O 0.71 0.18 -0.12; Zn -1.02 -0.55 -1.81; Zn -0.69 -1.44 1.60; Zn 1.22 1.53 1.17; In 1.92 -1.52 -0.64; O 0.08 -2.27 -1.66; O -0.39 2.41 1.61; O 1.05 -2.59 1.01; O 2.43 -0.23 -2.26; O -0.88 0.98 -3.05; O -2.01 -2.68 0.78; Zn -0.37 -3.47 -0.20", "its_own_atoms'_wavenumbers_cm⁻¹": [896, 535, 492, 325, 242, 213], "highest_filled_Kohn–Sham_level,_where_it's_over_the_valence_edge_and_lies_at_the_defect,_from_the_conduction_edge_eV": {"HSE06, relaxed": -2.28}, "formation_energy_eV": {"r²SCAN": 0.95, "HSE06": 1.09, "DD-PBE0": 1.06, "HISS": 0.94, "HSE06, relaxed": 1.08}, "to_add_for_a_free_energy_eV": {"against": "0.2 bar of O₂"}}, {"charge": "−1", "starting_structures": "15, of which 6 spread the hole over many atoms and 7 trapped their charge on other atoms", "its_anions": [{"atom": "O", "its_metals_(and_how_many_O_each_has)": "Zn at 1.91 Å (4 O), In at 2.15 Å (6 O)", "Bader_charge_e": -0.78, "spin": 0.79}], "atoms_with_at_least_0.1_of_the_hole's_spin": [{"atom": "O", "its_metals_(and_how_many_O_each_has)": "Zn at 1.91 Å (4 O), In at 2.15 Å (6 O)", "Bader_charge_e": -0.78, "spin": 0.79, "is_the_defect's_own_atom": true}, {"atom": "O", "its_metals_(and_how_many_O_each_has)": "Zn at 1.92 Å (4 O), Zn at 1.93 Å (5 O), In at 2.09 Å (5 O)", "Bader_charge_e": -1.19, "spin": 0.12, "from_the_first_Å": 2.58, "is_the_defect's_own_atom": false}], "from_the_chosen_site_Å": 4.67, "film's_change": {"furthest_move": "Zn by 0.62 Å", "move_over_0.5_Å": "1 Zn", "bonds_broken": "1 Zn–O"}, "atoms_within_3.5_Å_xyz": "O 0.00 0.00 0.00; Zn 1.33 -1.37 -0.14; In -1.31 0.36 1.67; O 1.83 1.82 -0.01; O -1.98 -1.63 1.03; O -2.69 0.80 -0.14; O 1.96 -1.49 1.76; O 2.52 -0.69 -1.59; O -0.38 2.14 2.23; O 0.31 -3.01 -0.81; Ga -3.10 -1.07 -0.34; Zn 3.34 0.81 -0.64", "formation_energy_eV": {"r²SCAN": 0.32, "HSE06": 0.43, "DD-PBE0": -0.01, "HISS": -0.16, "HSE06, relaxed": 0.39}, "of_which_the_images'_correction_in_r²SCAN_eV": 0.12, "the_hole_as_it_relaxed_in_HSE06_directly,_with_that_method's_lengths_and_spins": {"its_anions": [{"atom": "O", "its_metals_(and_how_many_O_each_has)": "Zn at 1.94 Å (4 O), In at 2.15 Å (6 O)", "spin": 0.87}], "atoms_with_at_least_0.1_of_the_hole's_spin": [{"atom": "O", "its_metals_(and_how_many_O_each_has)": "Zn at 1.94 Å (4 O), In at 2.15 Å (6 O)", "spin": 0.87, "is_the_defect's_own_atom": true}], "from_the_chosen_site_Å": 4.64, "from_the_other_charges'_forms_Å": {"0": 2.9, "−2": 8.0}, "film's_change": {"furthest_move": "Zn by 0.55 Å", "move_over_0.5_Å": "1 Zn", "bonds_broken": "1 Zn–O"}, "formation_energy_eV": {"HSE06, relaxed": 0.39}}}, {"charge": "−2", "starting_structures": "39", "it_is": "an oxide ion", "its_anions": [{"atom": "O", "its_metals_(and_how_many_O_each_has)": "Ga at 1.85 Å (4 O), Ga at 1.94 Å (5 O), Ga at 1.94 Å (5 O)", "Bader_charge_e": -1.33}], "from_the_chosen_site_Å": 3.88, "film's_change": {"furthest_move": "Zn by 1.36 Å", "move_over_0.5_Å": "3 Zn, 8 O, 1 Ga and 1 In", "bonds_broken": "2 In–O, 6 Ga–O and 3 Zn–O", "bonds_made": "4 In–O, 1 Ga–O and 4 Zn–O"}, "atoms_within_3.5_Å_xyz": "O 0.00 0.00 0.00; Ga 0.15 -0.57 1.76; Ga 0.81 -0.85 -1.54; Ga -1.34 1.10 -0.88; O -0.65 -0.03 -2.39; O 1.91 -1.17 1.41; O -0.93 2.57 0.37; Ga 2.78 0.33 0.62; O -2.88 0.11 -0.38; O 1.99 1.95 0.91; O 2.68 -0.30 -1.18; O -1.52 -1.19 2.27; O 0.15 0.99 2.82; O 0.45 -2.73 -1.19; Ga 0.38 2.48 1.68", "its_own_atoms'_wavenumbers_cm⁻¹": [685, 502, 278], "formation_energy_eV": {"r²SCAN": -0.53, "HSE06": -0.61, "DD-PBE0": -1.44, "HISS": -1.45, "HSE06, relaxed": -0.67}, "of_which_the_images'_correction_in_r²SCAN_eV": 0.47, "to_add_for_a_free_energy_eV": {"against": "0.2 bar of O₂"}}], "between_the_charges'_forms_in_r²SCAN_Å": {"0 and −1": 2.8, "0 and −2": 6.8, "−1 and −2": 8.1}, "levels_from_the_conduction_edge_eV": {"(0/−2)": {"r²SCAN": -0.74, "HSE06": -0.85, "DD-PBE0": -1.25, "HISS": -1.19, "HSE06, relaxed": -0.87}, "(0/−1)": {"r²SCAN": -0.63, "HSE06": -0.66, "DD-PBE0": -1.07, "HISS": -1.09, "HSE06, relaxed": -0.69}, "(−1/−2)": {"r²SCAN": -0.86, "HSE06": -1.04, "DD-PBE0": -1.43, "HISS": -1.29, "HSE06, relaxed": -1.06}}, "those_levels_over_the_valence_edge_eV": {"(0/−2)": {"r²SCAN": 0.49, "HSE06": 1.52, "DD-PBE0": 2.09, "HISS": 2.05, "HSE06, relaxed": 1.56}, "(0/−1)": {"r²SCAN": 0.6, "HSE06": 1.71, "DD-PBE0": 2.27, "HISS": 2.16, "HSE06, relaxed": 1.74}, "(−1/−2)": {"r²SCAN": 0.37, "HSE06": 1.33, "DD-PBE0": 1.92, "HISS": 1.95, "HSE06, relaxed": 1.37}}, "correlation_energy_U,_the_second_electron's_level_less_the_first's_eV": {"r²SCAN": -0.23, "HSE06": -0.39, "DD-PBE0": -0.35, "HISS": -0.2, "HSE06, relaxed": -0.37}, "stablest_of_these_charges_at_the_conduction_edge,_before_any_hop": {"r²SCAN": "−2", "HSE06": "−2", "DD-PBE0": "−2", "HISS": "−2", "HSE06, relaxed": "−2"}, "those_methods_agree_on_it": true, "notes": ["At charge −2, this is the form into which it settled while its hops were searched, 0.37 eV under the first search's lowest in r²SCAN.", "At charge −2, the film doesn't go back once the defect is undone, but in r²SCAN stays 0.33 eV over where it began."], "note_on_the_runs": "A run of rough relaxations has up to four, with the time of all and the steps of the longest.", "run_times": ["rough r²SCAN relaxations of a search, in our DFT code, 43 runs (168 to 169 atoms): 71 to 2,612 s each on 4 vCPUs (AMD EPYC, Intel Xeon).", "relaxations with a learned potential, and not DFT, 2 runs (169 atoms): 6 to 7 s each on one shared H100.", "r²SCAN relaxation and single point, in our DFT code, 5 runs (168 to 169 atoms): 227 to 1,103 s each on 8 vCPUs (AMD EPYC, Intel Xeon).", "single points in HSE06, DD-PBE0, HISS, with the search for lower states, in our DFT code, 4 runs (169 atoms): 39 to 105 s each on one H100.", "HSE06 relaxation and single point, in our DFT code, 5 runs (169 atoms): 22 to 67 s each on one H100.", "r²SCAN force constants by finite differences, in our DFT code, 4 runs (168 to 169 atoms): 219 to 392 s each on 8 vCPUs (AMD EPYC, Intel Xeon).", "the molecule O₂ in each method, in our DFT code (2 atoms): 69 s on one H200.", "rough r²SCAN relaxations of a search, in our DFT code (168 atoms): 53 s on 8 vCPUs (AMD EPYC).", "r²SCAN relaxation and single point, in our DFT code (168 atoms): 19 s on one H200.", "single points in HSE06, DD-PBE0, HISS, with the search for lower states, in our DFT code (168 atoms): 38 s on one H200.", "HSE06 relaxation and single point, in our DFT code (168 atoms): 20 s on one H200.", "single points in r²SCAN, HSE06, DD-PBE0, HISS, with the search for lower states, in our DFT code (168 atoms): 122 s on one H200.", "single points in HSE06, with the search for lower states, in our DFT code (168 atoms): 40 s on one H200."]}